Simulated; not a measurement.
{"formula": "CeAl2", "space_group": "Fd-3m", "property": "relaxed structure and ground state", "method": {"name": "r²SCAN+D4", "program": "dft", "in_general": "The crystal is relaxed with density functional theory in a plane-wave PAW code, using r²SCAN+D4, with spin. That is r²SCAN, a meta-GGA functional, with the D4 correction for dispersion forces. DFT starts from a learned potential's guess (PET-MAD or PET-OMat) where that lies near the starting structure, and from the starting structure too where the guess goes far. A few collinear magnetic orders are tried wherever a moment survives, and the relaxation keeps the starting symmetry unless such an order lowers it. All this is at 0 K, for perfectly ordered crystals, without zero-point energy, spin–orbit coupling or a Hubbard U. D4 adds an attraction between pairs of atoms, whose strength goes by their elements, their numbers of neighbours and their estimated charges, and a term for triples. For many elements the pairs' strength can change abruptly with the number of neighbours, which put steps of up to 40 meV per atom in the energies of their measured crystals as we scaled the cells. Such steps turned up with Be, Na, Mg, K, Ca, Cr, Mn, Fe, Co, Ni, Rb, Sr, Tc, Ru, Pd, In, Sn, Cs, Ba, Eu, Re, Os, Tl and Pb, though seldom with some of them. Smaller ones, of up to about 7 meV per atom, also turned up with some of the other elements, most often Mo and W."}, "notes": ["r²SCAN leaves the 4f electron of trivalent Ce at the Fermi level, which can make an insulator a metal. A partly filled 4f shell has several states in r²SCAN, and a calculation can end in one that is up to 0.1 eV per atom above the lowest."], "caution": "Some of these results are doubtful; see the notes after them.", "values": {"volume_Å3_per_atom": 20.99, "density_g_per_cm3": 5.12, "formation_energy_eV_per_atom": -0.509, "band_gap_eV": 0.0, "magnetic_order": "ferromagnetic", "net_spin_moment_μB_per_formula_unit": 1.07, "largest_atomic_spin_moment_μB": 0.92}, "structure": {"origin_choice": 2, "cell": {"a": 7.957}, "sites": [["Ce", "8a", 0.125, 0.125, 0.125], ["Al", "16d", 0.5, 0.5, 0.5]], "relaxed_in": "r²SCAN+D4", "starting_structure": "a measured one from the Crystallography Open Database", "before_relaxation": {"space_group": "Fd-3m", "origin_choice": 2, "cell": {"a": 8.05}, "sites": [["Ce", "8a", 0.125, 0.125, 0.125], ["Al", "16d", 0.5, 0.5, 0.5]]}}, "measured": ["Measured at an unlisted temperature: a = 8.050 Å (Lees and Coles, Journal of Magnetism and Magnetic Materials 116, 386, 1992; COD 1540243). The relaxed volume is 3.4% smaller."], "notes_on_the_results": {"notes": ["Relaxed CeAl₂: space group Fd-3m, 6 atoms in the primitive cell, 20.99 Å³ per atom, 5.12 g/cm³", "Neighbours: Ce has 12 Al at 3.30 Å and 4 Ce at 3.45 Å. Al has 6 Al at 2.81 Å and 6 Ce at 3.30 Å [icosahedron].", "Formation energy: −0.509 eV per atom, from fcc Ce (space group Fm-3m) and fcc Al (space group Fm-3m).", "Magnetism: undecided, since an order that lay near or below parallel spins in rougher runs has no final run on this structure. The results here are for the lowest that has one, which is ferromagnetic, with a net moment of 1.07 μB per formula unit (μ₀M = 0.198 T). The moments within atomic spheres, whose radii are about 0.4 of each atom's shortest bond and so grow with it, are Ce 0.92 μB.", "This is the lowest state found from eight collinear starts. On the structure to which parallel spins first relaxed, rougher runs with fewer k-points give the states these energies in meV per Ce, by the share of Ce–Ce pairs that are opposed: 1/4 at 3.43 Å, half at 5.60 Å and 7/12 at 6.57 Å, −35; half at 3.43 Å, half at 5.60 Å and half at 6.57 Å, −22; 1/4 at 3.43 Å, half at 5.60 Å and 3/4 at 6.57 Å, −3.6; parallel, 0. With each relaxed and with the full k-points, the best other state lies 6.6 meV per Ce higher. The list leaves out further states, from +0.7 up.", "Parallel spins gain 50 meV per Ce by a distortion that changes the crystal's symmetry, to which an opposed order led. Much of that gain may come from another filling of the f orbitals, and not from the atoms' moves.", "That distortion strains the crystal by up to 0.6%, which is averaged out in the structure above.", "Another order, which lay 22 meV per Ce below parallel spins in the rougher runs, has no final run on this state's structure. So their lead may be smaller, and none is counted.", "The list is from before parallel spins gained 50 meV per Ce, so its differences hold much of that gain, and aren't couplings of the spins.", "Band gap (r²SCAN+D4): none, so it is a metal. The density of states at the Fermi level, averaged over about 0.1 eV, is 1.02 per eV per atom. Its spin polarisation is 42%, in favour of the majority spin."], "on_the_method": {"caveats": ["Another order, which lay 22 meV per Ce below parallel spins in the rougher runs, has no final run on this state's structure. So their lead may be smaller, and none is counted."]}}, "run_times": {"this_calculation": ["r²SCAN+D4 single point, 8 runs (6 atoms): from 10 s (7×7×7 k-mesh, light settings) to 41 s (9×9×9 k-mesh, spin-polarised) on 4 vCPUs, summing to 3.4 min.", "r²SCAN+D4 single point, 10 runs (spin-polarised): from 25 s (12 atoms, 256 k-points, light settings) to 12 min (24 atoms, 108 k-points, light settings) on 16 vCPUs, summing to 24 min.", "r²SCAN+D4 relaxation (6 atoms, 7×7×7 k-mesh, spin-polarised, 4 steps): 90 s on 4 vCPUs (Intel Xeon).", "r²SCAN+D4 relaxation, 5 runs (spin-polarised): from 1.9 min (12 atoms, 196 k-points, 5 steps) to 6.4 min (24 atoms, 90 k-points, 5 steps) on 16 vCPUs, summing to 20 min.", "r²SCAN+D4 single point with band energies (6 atoms, 9×9×9 k-mesh, bands at 254 k-points, spin-polarised): 25 s on 16 vCPUs (AMD EPYC).", "Together these used 12 vCPU-hours."]}}